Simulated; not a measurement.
{"formula": "Ba2MgZnAs4", "space_group": "I-4m2", "property": "Seebeck coefficient against doping and temperature", "of": {"carriers": "electrons"}, "method": {"name": "Boltzmann equation at a constant relaxation time, on r²SCAN's bands with spin–orbit coupling and without rVV10", "program": "The DFT code and BoltzTraP2 26.3.1", "known_error": "In our tests on six undoped semimetals at 300 K, it had the wrong sign in four, and missed the measured coefficients by 9 to 177 μV/K. In later tests with the DFT code on ScAs and WSi₂, whose bands overlap by over 1 eV, it had the right signs, and missed their small coefficients by up to 7 μV/K. Our only test on a doped crystal whose bands overlap by over 0.1 eV in r²SCAN was Cu₃SbSe₄, which is really a semiconductor, and there it missed measured coefficients by up to 340 μV/K."}, "notes": ["BoltzTraP2 interpolated the bands from 653 k-points that symmetry leaves distinct, and misses further points near the edges by about 13 meV.", "Each mass is that of one parabolic band with as many electrons and the same conductivity or Seebeck coefficient. Those are of the electrons alone, and count the undoped crystal's own among them.", "While one sign of carrier conducts, the coefficient depends on how the relaxation time changes with energy, and not on its length. The second set of values has scattering in proportion to the density of states, which in doped crystals missed measurements by more, nearly always falling short, and sometimes had the wrong sign. Among undoped semimetals it had the measured sign in CoSi, NbP, NbAs, TaAs and ScAs, but on r²SCAN's bands not in Fe₂VAl.", "Doping only moves the Fermi level in the static crystal's bands, which is crude at 10²¹ per cm³. Phonon drag and polarons are left out, and whether the crystal can be so doped or so heated isn't calculated."], "caution": "Some of these results are doubtful; see the notes after them.", "structure": {"cell": {"a": 4.15, "c": 23.654}, "sites": [["Ba", "4e", 0, 0, 0.1108], ["Mg", "2c", 0, 0.5, 0.25], ["Zn", "2d", 0, 0.5, 0.75], ["As", "4e", 0, 0, 0.3161], ["As", "4f", 0, 0.5, 0.5002]], "relaxed_in": "r²SCAN+rVV10", "starting_structure": "a calculated one from the Open Quantum Materials Database"}, "values": {"seebeck_coefficient_microvolt_per_K": null}, "ground_state": {"method": "r²SCAN+rVV10", "program": "dft", "energy_above_hull_meV_per_atom": 63, "magnetic_order": "none"}, "notes_on_the_results": {"notes": ["The interpolation misses further points near the edges by about 13 meV, which is more than our check allows. So the figures are only a guide, and aren't counted as this crystal's values.", "The undoped crystal's own electrons and holes change the coefficient by 10 μV/K or more up to 10²⁰ per cm³ at 300 K, up to 10²⁰ at 600 K and up to 10²¹ at 900 K, and the second set's often at heavier doping and lower temperature too. Those values hang on the overlap, and on giving electrons and holes the same relaxation time. r²SCAN can close a real gap.", "The bands have an overlap of 0.17 eV, against an overlap of 0.14 eV without spin–orbit coupling. A narrow gap or an overlap can change much with the method, and these results with it.", "Within 0.3 eV of their bottom, the conduction bands have minima at the zone-boundary point k = (0.5, 0, 0.5) (2 valleys), at a point near k = (0.44, 0.04, 0.92) (8 valleys, shared by 3 bands of one spin, 0.02 eV higher), at a point near k = (0.35, 0.09, 0.99) (8 valleys, 0.08 eV higher), at a point near k = (0.35, 0.09, 0.68) (16 valleys, 0.09 eV higher) and further off at other points. Here k is in the reciprocal axes of the conventional cell. Valleys with a barrier of under 15 meV between them count as one. Where the coupling parts the spins, a valley that is named for a point may lie beside it.", "If the real crystal has a gap, even HSE06 may leave it too narrow or closed, since the structure was relaxed without one, which can move the bonds that set it.", "The undoped values hang on the overlap, and the coefficient above all on the assumption that electrons and holes have the same relaxation time.", "The values without an axis are for grains of all orientations side by side. It can conduct under 5% as well along c as it does at best, so the coefficient there is of little use, and a few carriers of the other sign can set it.", "The highest power factor is sought among the dopings of 10¹⁷ to 10²¹ per cm³ that give the coefficient the carriers' own sign, and leave the Fermi level within 0.5 eV of the overlap. At 300, 600 and 900 K its coefficient is under 100 μV/K in size, so the carriers' own conduction of heat would leave a poor thermoelectric.", "The remaining notes are on the crystal's structure and ground state.", "The ground state's bands, in r²SCAN+rVV10, touch or overlap only slightly, and that functional can close a real gap."]}, "run_times": {"this_property": ["r²SCAN single point, 2 runs (8 atoms): 7 s (49 k-points) and 36 s (576 k-points) on 4 vCPUs (Intel Xeon).", "r²SCAN single point with band energies, 3 runs (8 atoms, 256 k-points): from 38 s (bands at 59 k-points) to 71 s (bands at 106 k-points) on 4 vCPUs (Intel Xeon), summing to 2.7 min.", "r²SCAN single point with band energies (8 atoms, 256 k-points, bands at 347 k-points): 46 s on 16 vCPUs (Intel Xeon).", "r²SCAN+SOC single point with band energies, 4 runs (8 atoms, 256 k-points): from 33 s (bands at 131 k-points) to 2.2 min (bands at 256 k-points) on 16 vCPUs, summing to 4.1 min.", "BoltzTraP2, band interpolation and Boltzmann transport (8 atoms, 14 bands, 653 irreducible k-points): 30 s on 4 vCPUs (AMD EPYC).", "BoltzTraP2, band interpolation and search for valleys (8 atoms, 14 bands, 653 irreducible k-points): 28 s on 4 vCPUs (AMD EPYC).", "Together these used 95 vCPU-minutes."]}}